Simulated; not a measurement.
{"formula": "TaNb5W6", "space_group": "Immm", "property": "Bader charges", "method": {"name": "r²SCAN, with Bader's analysis of the density", "program": "our DFT code", "known_error": "In our tests on over 100 crystals, our DFT code's and VASP's mean charges of an element differed by 0.01 e in the median, and by about 0.3 e at most, in perchlorates, where our DFT code's match a calculation with all the electrons."}, "notes": ["A Bader charge is not an oxidation state: in a salt it's usually smaller, and in an alloy it also counts how the atoms share the space.", "Our own script averages the atoms' charges, and gives any maximum of the density on a bond between two like atoms of a non-metal or metalloid to those atoms.", "Electrons between the atoms, as in an electride, count as an atom's unless the density has a maximum there.", "The values leave out spin–orbit coupling."], "structure": {"cell": {"a": 4.562, "b": 6.453, "c": 13.682}, "sites": [["Ta", "2a", 0, 0, 0], ["Nb", "2d", 0.5, 0, 0.5], ["Nb", "4i", 0, 0, 0.3332], ["Nb", "4j", 0.5, 0, 0.166], ["W", "4h", 0, 0.2496, 0.5], ["W", "8l", 0, 0.2502, 0.1668]], "relaxed_in": "r²SCAN", "starting_structure": "a calculated one from the Alexandria database"}, "values": {"mean_charges_e": {"Ta": 0.63, "Nb": 0.69, "W": -0.68}, "mean_basin_volumes_Å3": {"Ta": 15.0, "Nb": 14.2, "W": 19.2}}, "ground_state": {"method": "r²SCAN", "program": "our DFT code", "energy_above_hull_meV_per_atom": 24, "magnetic_order": "none"}, "run_times": {"this_property": ["Our DFT code, r²SCAN single point with Bader charges (12 atoms, 480 k-points): 24 s on 16 vCPUs (AMD EPYC)."]}}